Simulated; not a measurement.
{"material": "amorphous Zr₀.₈Y₀.₂O₁.₉ on Ge", "family": "amorphous insulators on silicon, germanium and other cubic channels", "design": {"channel": "Ge", "host": "Zr", "guest": "Y", "share": 0.2, "nitrogen": 0}, "what": "one periodic stack of amorphous Zr₀.₈Y₀.₂O₁.₉ and Ge(001), with two interfaces", "formula": "Y8Zr32Ge88O92", "method": "A stack is periodic, with two abrupt interfaces on Ge(001), and has no native oxide, interlayer, hydrogen or fixed charge. The insulator has just enough extra anions to take the electrons of the faces' cut bonds. The insulator was melted and quenched between the faces by the learned potential PET-MAD, with every mass set to 25 u, under restraints that keep the channel whole, its back bonds free of anions, the anions apart and the film unpolarised. Then r²SCAN relaxed it for up to about eight steps at one k-point, with the channel's inner planes held, and lined up the two sides by the potentials at their atoms. The insulator's edges are medians over 6 cells of the glass alone, which PET-MAD quenched and r²SCAN relaxed. They are from PBE0 with 1/ε∞ of exact exchange, in one snapshot of PET-MAD's zero-point and 300 K vibrations. The channel's edges are HSE06's at r²SCAN's lattice, with the valence edge raised as spin–orbit coupling raises r²SCAN's. The code is our DFT code, but for the channel's lattice and spin–orbit shift and the glass's ε∞, which are VASP's.", "check_against_measurements": {"summary": "This method failed its check, against internal photoemission from one group on 12 channels and photoemission from seven groups on silicon. Between channels, a change in the insulator's conduction edge over the channel's valence edge was 0.68 eV off (root mean square), where 0.5 was allowed and predicting no change gives 0.70. A change of insulator was 0.69 eV off for electrons, against 0.64, and 0.87 for holes, against 0.92. Without silica, both were about twice as far off as predicting no change. Against internal photoemission, the conduction edges of insulators other than silica lay 0.5 eV too low on silicon, on average, and 0.5 eV too high on germanium. Barriers for holes were 0.7 eV too high on average, and Al₂O₃'s and HfO₂'s on silicon 0.9 to 2.3 eV too high. Nine of the alloy channels weren't compared, SiGe among them. The channel's gap, which the barrier for electrons subtracts, is unchecked, as are the density, the permittivity and the bonds.", "properties": {}}, "caveats": ["The potential feels no long-range field, and it sets where the ions near the interface end up, and so the interface's dipole. Melting eight pairs again in r²SCAN moved their mean barriers by up to 0.7 eV, and the standard errors leave that out.", "A stack has a gap if r²SCAN gives it over 0.3 eV at its one k-point. The others are averaged in, and the mean is unsound if they are the majority.", "By our own rule, a cell is partly crystallised if its cations' strongest Bragg peak is over half a perfect crystal's. Glassy ones have 0.15 to 0.4 of it, and some lie between.", "The hybrid's gaps of these glasses can miss those of real films by about 2 eV either way. Silica's is 9.9 eV against a measured 8.9 (Afanas'ev and Stesmans, 2000)."], "this_stack": {"electron_barrier_ev": 2.114, "hole_barrier_ev": 2.861, "r2scan_gap_at_one_k_point_ev": 0.789}, "mean_of_all_stacks": {"electron_barrier_ev": 2.213, "hole_barrier_ev": 2.762, "percent_with_a_gap": 100.0}, "partly_crystallised": false, "strongest_bragg_peak_of_the_cations": 0.281, "mean_atom_of_the_channel_faces": {"bonds_to_insulator_anions": 2.062, "bonds_to_insulator_cations": 0.0, "bonds_along_the_face": 0.0, "share_with_under_four_bonds": 0.062}, "largest_force_left_ev_angstrom": 0.595, "quench_ps": 13.8, "structure_from_learned_potential": {"lattice_angstrom": [[11.361, 0.0, 0.0], [0.0, 11.361, 0.0], [0.0, 0.0, 30.038]], "sites_fractional": [["Ge", 0.0347, 0.0289, 0.4744], ["Ge", 0.2527, 0.234, 0.4801], ["Ge", 0.968, 0.4786, 0.4731], ["Ge", 0.2569, 0.7635, 0.4697], ["Ge", 0.4666, 0.9616, 0.4618], ["Ge", 0.7482, 0.2681, 0.4744], ["Ge", 0.5193, 0.5453, 0.4746], ["Ge", 0.7362, 0.7622, 0.4732], ["Ge", 0.1274, 0.3693, 0.4318], ["Ge", 0.3688, 0.1257, 0.4247], ["Ge", 0.1268, 0.8846, 0.4243], ["Ge", 0.3696, 0.6261, 0.4245], ["Ge", 0.6224, 0.3902, 0.427], ["Ge", 0.8765, 0.13, 0.4305], ["Ge", 0.6239, 0.8752, 0.4181], ["Ge", 0.8702, 0.6317, 0.4282], ["Ge", 0.0007, 0.2518, 0.3808], ["Ge", 0.2507, 0.0022, 0.3763], ["Ge", 0.0002, 0.7526, 0.3804], ["Ge", 0.2457, 0.4951, 0.3806], ["Ge", 0.5011, 0.2534, 0.3807], ["Ge", 0.7553, 0.0069, 0.3789], ["Ge", 0.4975, 0.7446, 0.376], ["Ge", 0.7512, 0.5051, 0.3785], ["Ge", 0.125, 0.125, 0.3309], ["Ge", 0.375, 0.375, 0.3309], ["Ge", 0.125, 0.625, 0.3309], ["Ge", 0.375, 0.875, 0.3309], ["Ge", 0.625, 0.125, 0.3309], ["Ge", 0.875, 0.375, 0.3309], ["Ge", 0.625, 0.625, 0.3309], ["Ge", 0.875, 0.875, 0.3309], ["Ge", 0.0, 0.0, 0.2837], ["Ge", 0.25, 0.25, 0.2837], ["Ge", 0.0, 0.5, 0.2837], ["Ge", 0.25, 0.75, 0.2837], ["Ge", 0.5, 0.0, 0.2837], ["Ge", 0.75, 0.25, 0.2837], ["Ge", 0.5, 0.5, 0.2837], ["Ge", 0.75, 0.75, 0.2837], ["Ge", 0.125, 0.375, 0.2364], ["Ge", 0.375, 0.125, 0.2364], ["Ge", 0.125, 0.875, 0.2364], ["Ge", 0.375, 0.625, 0.2364], ["Ge", 0.625, 0.375, 0.2364], ["Ge", 0.875, 0.125, 0.2364], ["Ge", 0.625, 0.875, 0.2364], ["Ge", 0.875, 0.625, 0.2364], ["Ge", 0.0, 0.25, 0.1891], ["Ge", 0.25, 0.0, 0.1891], ["Ge", 0.0, 0.75, 0.1891], ["Ge", 0.25, 0.5, 0.1891], ["Ge", 0.5, 0.25, 0.1891], ["Ge", 0.75, 0.0, 0.1891], ["Ge", 0.5, 0.75, 0.1891], ["Ge", 0.75, 0.5, 0.1891], ["Ge", 0.125, 0.125, 0.1418], ["Ge", 0.375, 0.375, 0.1418], ["Ge", 0.125, 0.625, 0.1418], ["Ge", 0.375, 0.875, 0.1418], ["Ge", 0.625, 0.125, 0.1418], ["Ge", 0.875, 0.375, 0.1418], ["Ge", 0.625, 0.625, 0.1418], ["Ge", 0.875, 0.875, 0.1418], ["Ge", 0.0071, 0.9978, 0.0903], ["Ge", 0.2538, 0.2469, 0.0917], ["Ge", 0.0009, 0.5057, 0.0926], ["Ge", 0.2585, 0.74, 0.0924], ["Ge", 0.5035, 0.0011, 0.0961], ["Ge", 0.7574, 0.243, 0.0922], ["Ge", 0.5009, 0.4974, 0.0937], ["Ge", 0.7631, 0.7412, 0.0958], ["Ge", 0.1382, 0.3885, 0.0457], ["Ge", 0.3907, 0.1243, 0.0453], ["Ge", 0.1533, 0.8791, 0.0455], ["Ge", 0.3843, 0.6157, 0.0412], ["Ge", 0.63, 0.3754, 0.0479], ["Ge", 0.8894, 0.1285, 0.0394], ["Ge", 0.641, 0.8768, 0.0556], ["Ge", 0.9109, 0.6614, 0.0428], ["Ge", 0.9877, 0.3003, 0.9983], ["Ge", 0.3289, 0.958, 0.9911], ["Ge", 0.082, 0.8023, 0.9741], ["Ge", 0.2838, 0.47, 0.9875], ["Ge", 0.5131, 0.2534, 0.995], ["Ge", 0.7384, 0.0059, 0.9998], ["Ge", 0.5266, 0.7543, 0.0073], ["Ge", 0.7846, 0.5014, 0.0179], ["O", 0.0917, 0.4967, 0.603], ["Y", 0.5962, 0.694, 0.7399], ["O", 0.9731, 0.2654, 0.5855], ["O", 0.1133, 0.2301, 0.7837], ["O", 0.096, 0.953, 0.8534], ["O", 0.9713, 0.9395, 0.5152], ["O", 0.4727, 0.608, 0.6908], ["Zr", 0.4811, 0.8025, 0.8398], ["O", 0.9898, 0.5315, 0.528], ["O", 0.6374, 0.7029, 0.9694], ["O", 0.1899, 0.4772, 0.8394], ["O", 0.9649, 0.8689, 0.9488], ["O", 0.7189, 0.1945, 0.7752], ["O", 0.3468, 0.0674, 0.9478], ["O", 0.9852, 0.585, 0.7827], ["O", 0.8036, 0.8579, 0.6459], ["Zr", 0.1765, 0.6157, 0.8901], ["Zr", 0.0184, 0.1471, 0.6319], ["O", 0.5889, 0.6782, 0.8739], ["Y", 0.3924, 0.321, 0.8975], ["O", 0.3663, 0.4392, 0.7499], ["Zr", 0.3338, 0.5468, 0.8007], ["Zr", 0.6185, 0.0677, 0.5591], ["O", 0.9638, 0.3627, 0.8536], ["O", 0.8552, 0.1045, 0.6677], ["O", 0.3732, 0.8567, 0.4896], ["O", 0.6526, 0.2247, 0.5181], ["Y", 0.373, 0.1514, 0.6462], ["O", 0.6287, 0.4733, 0.7663], ["Zr", 0.0821, 0.7112, 0.7304], ["O", 0.7859, 0.0497, 0.5738], ["O", 0.0539, 0.3203, 0.9457], ["O", 0.4638, 0.2889, 0.6989], ["O", 0.8573, 0.3729, 0.498], ["Zr", 0.2534, 0.2705, 0.7409], ["Zr", 0.1606, 0.9209, 0.6468], ["O", 0.2547, 0.5679, 0.668], ["O", 0.8886, 0.7651, 0.739], ["Zr", 0.6223, 0.926, 0.6611], ["O", 0.0648, 0.0183, 0.6929], ["O", 0.9489, 0.7288, 0.5878], ["O", 0.4955, 0.5244, 0.5314], ["Zr", 0.2084, 0.8308, 0.8172], ["O", 0.7435, 0.9571, 0.9406], ["O", 0.2299, 0.8092, 0.7029], ["O", 0.7567, 0.6366, 0.8013], ["Zr", 0.6037, 0.0906, 0.9114], ["O", 0.7076, 0.3861, 0.8501], ["O", 0.9596, 0.1401, 0.8443], ["Zr", 0.6852, 0.478, 0.6391], ["O", 0.3854, 0.3515, 0.9766], ["O", 0.2383, 0.1939, 0.8771], ["O", 0.1969, 0.7569, 0.6123], ["O", 0.994, 0.5803, 0.6929], ["Zr", 0.8145, 0.2621, 0.8305], ["O", 0.4369, 0.7079, 0.5981], ["Y", 0.8214, 0.5231, 0.7443], ["O", 0.7198, 0.3915, 0.5814], ["O", 0.9055, 0.0738, 0.7529], ["Zr", 0.0686, 0.2446, 0.8881], ["O", 0.4807, 0.1522, 0.8675], ["Zr", 0.8802, 0.9043, 0.5701], ["Zr", 0.9064, 0.9378, 0.7004], ["Zr", 0.2145, 0.0178, 0.9056], ["O", 0.2289, 0.0154, 0.7869], ["O", 0.6115, 0.6721, 0.491], ["O", 0.3663, 0.2426, 0.7925], ["Zr", 0.9017, 0.7482, 0.8138], ["O", 0.14, 0.1294, 0.4984], ["O", 0.7406, 0.1282, 0.8721], ["Zr", 0.6177, 0.5303, 0.8318], ["O", 0.3328, 0.936, 0.8622], ["O", 0.3781, 0.851, 0.7875], ["O", 0.7513, 0.8106, 0.5292], ["O", 0.6847, 0.6443, 0.6045], ["Zr", 0.3549, 0.7275, 0.6555], ["O", 0.7327, 0.6178, 0.6894], ["Zr", 0.8997, 0.414, 0.572], ["O", 0.2534, 0.3338, 0.6685], ["Zr", 0.1039, 0.6536, 0.5713], ["O", 0.0544, 0.0919, 0.9218], ["O", 0.2189, 0.67, 0.7757], ["O", 0.2918, 0.1206, 0.7118], ["O", 0.0689, 0.7152, 0.8513], ["O", 0.5752, 0.9143, 0.8838], ["O", 0.2141, 0.8814, 0.95], ["Y", 0.3787, 0.9528, 0.7237], ["O", 0.1146, 0.6643, 0.9494], ["Y", 0.9116, 0.9725, 0.8914], ["O", 0.4546, 0.449, 0.8452], ["O", 0.5569, 0.9948, 0.5064], ["Y", 0.543, 0.2928, 0.7621], ["O", 0.613, 0.8444, 0.7947], ["O", 0.5478, 0.2586, 0.936], ["O", 0.8301, 0.7707, 0.8789], ["Zr", 0.8533, 0.2332, 0.7143], ["O", 0.446, 0.8603, 0.975], ["O", 0.8634, 0.3948, 0.9871], ["Zr", 0.0522, 0.423, 0.7966], ["O", 0.0016, 0.2896, 0.68], ["O", 0.0164, 0.8018, 0.6727], ["O", 0.7482, 0.3647, 0.6914], ["Y", 0.519, 0.3449, 0.5568], ["Zr", 0.052, 0.0552, 0.7932], ["O", 0.5124, 0.4292, 0.6257], ["O", 0.5281, 0.0572, 0.6766], ["Zr", 0.3839, 0.0796, 0.8186], ["Zr", 0.3994, 0.4507, 0.6793], ["O", 0.0088, 0.9739, 0.608], ["O", 0.5041, 0.1711, 0.59], ["O", 0.2658, 0.483, 0.9276], ["O", 0.5193, 0.0593, 0.7776], ["O", 0.3109, 0.6977, 0.8583], ["Zr", 0.1098, 0.4479, 0.6675], ["O", 0.3395, 0.9306, 0.6479], ["O", 0.4859, 0.6436, 0.7974], ["O", 0.6235, 0.1048, 0.9824], ["O", 0.1874, 0.1057, 0.6248], ["O", 0.8478, 0.9256, 0.8167], ["Zr", 0.5825, 0.7266, 0.5649], ["Zr", 0.8763, 0.6866, 0.6512], ["O", 0.5109, 0.8207, 0.6931], ["O", 0.5945, 0.8996, 0.5935], ["O", 0.35, 0.2917, 0.5183], ["O", 0.8933, 0.3498, 0.77], ["O", 0.7217, 0.945, 0.7214], ["O", 0.1842, 0.6943, 0.5139], ["Zr", 0.7032, 0.9965, 0.7831], ["Zr", 0.685, 0.7882, 0.9134], ["O", 0.0609, 0.8522, 0.776], ["O", 0.1388, 0.4251, 0.7385], ["O", 0.8671, 0.5123, 0.6264]]}, "structure_after_r2scan": {"lattice_angstrom": [[11.361, 0.0, 0.0], [0.0, 11.361, 0.0], [0.0, 0.0, 30.038]], "sites_fractional": [["Ge", 0.0262, 0.0262, 0.4698], ["Ge", 0.2424, 0.2252, 0.4842], ["Ge", 0.9582, 0.4782, 0.4738], ["Ge", 0.2441, 0.7634, 0.4697], ["Ge", 0.4604, 0.9595, 0.4681], ["Ge", 0.7386, 0.2709, 0.4742], ["Ge", 0.5061, 0.5421, 0.4728], ["Ge", 0.716, 0.7474, 0.4741], ["Ge", 0.1228, 0.3685, 0.4352], ["Ge", 0.3673, 0.1258, 0.4287], ["Ge", 0.1221, 0.884, 0.4218], ["Ge", 0.3619, 0.6301, 0.424], ["Ge", 0.6165, 0.3923, 0.4262], ["Ge", 0.8666, 0.1313, 0.4304], ["Ge", 0.6138, 0.8744, 0.4216], ["Ge", 0.8626, 0.6296, 0.4286], ["Ge", 0.9987, 0.2511, 0.3813], ["Ge", 0.2532, 0.0029, 0.3767], ["Ge", 0.996, 0.7498, 0.3793], ["Ge", 0.2424, 0.493, 0.3805], ["Ge", 0.498, 0.2507, 0.3806], ["Ge", 0.7496, 0.0016, 0.3794], ["Ge", 0.4949, 0.7447, 0.376], ["Ge", 0.7487, 0.5027, 0.3776], ["Ge", 0.125, 0.125, 0.3309], ["Ge", 0.375, 0.375, 0.3309], ["Ge", 0.125, 0.625, 0.3309], ["Ge", 0.375, 0.875, 0.3309], ["Ge", 0.625, 0.125, 0.3309], ["Ge", 0.875, 0.375, 0.3309], ["Ge", 0.625, 0.625, 0.3309], ["Ge", 0.875, 0.875, 0.3309], ["Ge", 0.0, 0.0, 0.2837], ["Ge", 0.25, 0.25, 0.2837], ["Ge", 0.0, 0.5, 0.2837], ["Ge", 0.25, 0.75, 0.2837], ["Ge", 0.5, 0.0, 0.2837], ["Ge", 0.75, 0.25, 0.2837], ["Ge", 0.5, 0.5, 0.2837], ["Ge", 0.75, 0.75, 0.2837], ["Ge", 0.125, 0.375, 0.2364], ["Ge", 0.375, 0.125, 0.2364], ["Ge", 0.125, 0.875, 0.2364], ["Ge", 0.375, 0.625, 0.2364], ["Ge", 0.625, 0.375, 0.2364], ["Ge", 0.875, 0.125, 0.2364], ["Ge", 0.625, 0.875, 0.2364], ["Ge", 0.875, 0.625, 0.2364], ["Ge", 0.0, 0.25, 0.1891], ["Ge", 0.25, 0.0, 0.1891], ["Ge", 0.0, 0.75, 0.1891], ["Ge", 0.25, 0.5, 0.1891], ["Ge", 0.5, 0.25, 0.1891], ["Ge", 0.75, 0.0, 0.1891], ["Ge", 0.5, 0.75, 0.1891], ["Ge", 0.75, 0.5, 0.1891], ["Ge", 0.125, 0.125, 0.1418], ["Ge", 0.375, 0.375, 0.1418], ["Ge", 0.125, 0.625, 0.1418], ["Ge", 0.375, 0.875, 0.1418], ["Ge", 0.625, 0.125, 0.1418], ["Ge", 0.875, 0.375, 0.1418], ["Ge", 0.625, 0.625, 0.1418], ["Ge", 0.875, 0.875, 0.1418], ["Ge", 0.0051, 0.9963, 0.0899], ["Ge", 0.2525, 0.249, 0.0938], ["Ge", 0.0004, 0.5042, 0.0936], ["Ge", 0.2515, 0.7445, 0.0923], ["Ge", 0.5061, 0.0011, 0.0974], ["Ge", 0.7552, 0.2429, 0.0923], ["Ge", 0.4984, 0.4987, 0.0941], ["Ge", 0.7611, 0.7423, 0.0956], ["Ge", 0.1337, 0.3844, 0.0469], ["Ge", 0.3957, 0.134, 0.05], ["Ge", 0.1397, 0.8733, 0.0419], ["Ge", 0.3756, 0.6177, 0.0431], ["Ge", 0.627, 0.3766, 0.0482], ["Ge", 0.8825, 0.123, 0.0388], ["Ge", 0.6378, 0.8764, 0.0544], ["Ge", 0.9109, 0.6621, 0.0431], ["Ge", 0.9876, 0.2911, 0.0004], ["Ge", 0.3111, 0.9798, 0.0057], ["Ge", 0.0575, 0.7863, 0.9729], ["Ge", 0.274, 0.474, 0.991], ["Ge", 0.5103, 0.2567, 0.9969], ["Ge", 0.7284, 0.0058, 0.9977], ["Ge", 0.5053, 0.7642, 0.01], ["Ge", 0.792, 0.4948, 0.0234], ["O", 0.0667, 0.5032, 0.6034], ["Y", 0.5727, 0.705, 0.7398], ["O", 0.9492, 0.2718, 0.5863], ["O", 0.1084, 0.2325, 0.7908], ["O", 0.0819, 0.9531, 0.8513], ["O", 0.9698, 0.9234, 0.5085], ["O", 0.4423, 0.627, 0.6907], ["Zr", 0.4539, 0.8018, 0.8397], ["O", 0.9727, 0.5375, 0.5282], ["O", 0.6072, 0.7126, 0.9696], ["O", 0.1643, 0.486, 0.8432], ["O", 0.9336, 0.8588, 0.9547], ["O", 0.706, 0.1825, 0.774], ["O", 0.2954, 0.0656, 0.9567], ["O", 0.9471, 0.5699, 0.7904], ["O", 0.7793, 0.8505, 0.6611], ["Zr", 0.1523, 0.6252, 0.8925], ["Zr", 0.9861, 0.1399, 0.6298], ["O", 0.5635, 0.6762, 0.8741], ["Y", 0.3719, 0.3278, 0.9036], ["O", 0.3232, 0.4597, 0.7477], ["Zr", 0.3118, 0.5495, 0.8038], ["Zr", 0.6187, 0.0727, 0.5608], ["O", 0.9475, 0.3508, 0.8562], ["O", 0.81, 0.0931, 0.6695], ["O", 0.3557, 0.8589, 0.4908], ["O", 0.6408, 0.2213, 0.5172], ["Y", 0.3478, 0.1532, 0.6459], ["O", 0.6035, 0.4416, 0.7708], ["Zr", 0.074, 0.7131, 0.7271], ["O", 0.7908, 0.0513, 0.5676], ["O", 0.0503, 0.3033, 0.9474], ["O", 0.4113, 0.3018, 0.6972], ["O", 0.8466, 0.3737, 0.4987], ["Zr", 0.2359, 0.2832, 0.7372], ["Zr", 0.1403, 0.9291, 0.646], ["O", 0.2196, 0.5846, 0.6695], ["O", 0.8737, 0.7589, 0.7436], ["Zr", 0.6213, 0.9628, 0.6719], ["O", 0.0301, 0.0225, 0.6861], ["O", 0.9305, 0.73, 0.5898], ["O", 0.4519, 0.4887, 0.5218], ["Zr", 0.1885, 0.8311, 0.8144], ["O", 0.7296, 0.9614, 0.9386], ["O", 0.2156, 0.8205, 0.7016], ["O", 0.7213, 0.6304, 0.7994], ["Zr", 0.5863, 0.09, 0.9107], ["O", 0.6943, 0.3837, 0.8545], ["O", 0.9352, 0.1313, 0.847], ["Zr", 0.6642, 0.4766, 0.6418], ["O", 0.3751, 0.3536, 0.9815], ["O", 0.2241, 0.1875, 0.8765], ["O", 0.1831, 0.7676, 0.6108], ["O", 0.9679, 0.5828, 0.6966], ["Zr", 0.7964, 0.2604, 0.8304], ["O", 0.4318, 0.7258, 0.5975], ["Y", 0.7907, 0.5082, 0.7471], ["O", 0.6983, 0.3989, 0.5819], ["O", 0.909, 0.0819, 0.7529], ["Zr", 0.0533, 0.2277, 0.8889], ["O", 0.4524, 0.1537, 0.8751], ["Zr", 0.8785, 0.9015, 0.5624], ["Zr", 0.8896, 0.9272, 0.7113], ["Zr", 0.1995, 0.9926, 0.9086], ["O", 0.2218, 0.0151, 0.7873], ["O", 0.5969, 0.66, 0.4983], ["O", 0.3587, 0.2552, 0.7872], ["Zr", 0.8718, 0.7313, 0.8141], ["O", 0.1267, 0.121, 0.4983], ["O", 0.7026, 0.1141, 0.8615], ["Zr", 0.5905, 0.5167, 0.832], ["O", 0.3186, 0.9348, 0.8605], ["O", 0.3547, 0.8325, 0.7843], ["O", 0.7423, 0.8077, 0.5281], ["O", 0.6799, 0.6537, 0.6085], ["Zr", 0.3375, 0.7458, 0.6536], ["O", 0.7076, 0.6087, 0.6931], ["Zr", 0.881, 0.4213, 0.5729], ["O", 0.2167, 0.3479, 0.6673], ["Zr", 0.0876, 0.6574, 0.5717], ["O", 0.0404, 0.0734, 0.9225], ["O", 0.1882, 0.6664, 0.7763], ["O", 0.2598, 0.1252, 0.711], ["O", 0.0458, 0.7211, 0.8519], ["O", 0.5538, 0.9141, 0.8852], ["O", 0.1774, 0.8384, 0.9368], ["Y", 0.3592, 0.9627, 0.7281], ["O", 0.0693, 0.6407, 0.952], ["Y", 0.9032, 0.9511, 0.8909], ["O", 0.426, 0.4515, 0.8503], ["O", 0.5427, 0.9677, 0.5177], ["Y", 0.5329, 0.2596, 0.7494], ["O", 0.5884, 0.8413, 0.7969], ["O", 0.5358, 0.2625, 0.938], ["O", 0.8079, 0.7597, 0.8798], ["Zr", 0.828, 0.221, 0.7154], ["O", 0.4158, 0.8744, 0.9838], ["O", 0.8636, 0.3868, 0.9915], ["Zr", 0.0319, 0.418, 0.8001], ["O", 0.9677, 0.2827, 0.6785], ["O", 0.9983, 0.8026, 0.6734], ["O", 0.7116, 0.3528, 0.6939], ["Y", 0.5025, 0.3419, 0.5602], ["Zr", 0.0436, 0.0619, 0.7949], ["O", 0.49, 0.4392, 0.6278], ["O", 0.5101, 0.0858, 0.6922], ["Zr", 0.3496, 0.1076, 0.8236], ["Zr", 0.3617, 0.4709, 0.679], ["O", 0.9983, 0.9697, 0.6026], ["O", 0.5083, 0.1679, 0.5969], ["O", 0.257, 0.4949, 0.9323], ["O", 0.4915, 0.0606, 0.7873], ["O", 0.2896, 0.6984, 0.8572], ["Zr", 0.066, 0.4448, 0.6679], ["O", 0.3243, 0.9452, 0.6484], ["O", 0.4671, 0.6357, 0.7969], ["O", 0.6102, 0.1048, 0.9828], ["O", 0.1596, 0.1135, 0.6248], ["O", 0.8285, 0.9157, 0.818], ["Zr", 0.5847, 0.7574, 0.5721], ["Zr", 0.8522, 0.6884, 0.6537], ["O", 0.5046, 0.8443, 0.6943], ["O", 0.6065, 0.9185, 0.6033], ["O", 0.3311, 0.2593, 0.5291], ["O", 0.8727, 0.3397, 0.7723], ["O", 0.7085, 0.9561, 0.7329], ["O", 0.1704, 0.6944, 0.5141], ["Zr", 0.6748, 0.9962, 0.7969], ["Zr", 0.6599, 0.7838, 0.9124], ["O", 0.0511, 0.8663, 0.7685], ["O", 0.0991, 0.416, 0.7379], ["O", 0.8498, 0.5018, 0.6321]]}, "definitions": "The barrier for holes is the channel's valence edge less the insulator's, and that for electrons is the insulator's conduction edge less the channel's. By our own rule, the glass's valence edge passes over one filled level for every 20 anions, which in oxides usually puts it 0.2 to 0.7 eV under the highest, and with nitrogen can put it further. Its conduction edge passes over up to as many empty levels that are spread over fewer than ten atoms.", "run_times": ["r²SCAN and HSE06 on the channel's crystal in our DFT code (8 atoms): 44 s on 16 vCPUs (Intel Xeon).", "melt, quench and vibrations of the glass with PET-MAD, 6 runs (87 atoms): 726 to 2,023 s each on 4 vCPUs (AMD EPYC, Intel Xeon).", "r²SCAN relaxation of the glass in our DFT code, 6 runs (87 atoms): 100 to 357 s each on 16 vCPUs (AMD EPYC, Intel Xeon).", "levels of the glass in our DFT code, once with HSE06 and twice with dielectric-dependent PBE0, 6 runs (87 atoms): 132 to 382 s each on 16 vCPUs (AMD EPYC).", "melt and quench of the insulator on the channel with PET-MAD, 10 runs (220 atoms): 505 to 1,311 s each on 16 vCPUs (AMD EPYC, Intel Xeon).", "r²SCAN relaxation of the stack in our DFT code, 10 runs (220 atoms): 168 to 825 s each on 16 vCPUs (AMD EPYC, Intel Xeon)."]}